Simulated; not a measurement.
{"formula": "Sr2ZnO3", "space_group": "Pnma", "property": "point defect", "of": {"defect": "La on Sr's site", "site": ["Sr", "4c", 0.0912, 0.25, 0.2175]}, "method": {"name": "DD-RSH-CAM supercell at one k-point, with the atoms held where r²SCAN left them after a search in PBEsol, and corrected for its size", "program": "VASP 6.6.1, with our DFT code for the band gap and the permittivities, and pydefect 0.10.1 for the correction", "known_error": "Seventeen donors' levels were 0.19 eV from measured ones on average, but the six deeper than 0.1 eV were 0.4 off and the worst 1.7."}, "notes": ["Charges from +1 to −1 were calculated, in a supercell of 96 atoms whose images lie 10.0 Å apart. There, at one mean-value k-point, away from Γ, VASP relaxed eleven defect structures with PBEsol, and then, with r²SCAN, the best at each charge that the defect held. A relaxation stops, often at its first step in the second functional, once it is predicted to gain under 4 meV more in the first or 8 meV in the second, and that gain is counted. One that runs out of steps may have up to 50 meV left. The size correction (after Kumagai and Oba) uses a static permittivity of 12.6 to 13.7 by axis. Of two sites it is on the one that is lowest at a charge of +1, by 0.11 eV in PBEsol. Its other charges were started only there, and on another site its levels may differ.", "Only the nearest neighbours are listed, so longer bonds may be left out.", "The remaining notes are on the crystal's structure and ground state.", "The gap in r²SCAN is typically 20 to 30% too narrow, by our tests."], "caution": "Some of these results are doubtful; see the notes after them.", "structure": {"cell": {"a": 7.222, "b": 3.485, "c": 13.917}, "sites": [["Sr", "4c", 0.0912, 0.25, 0.2175], ["Sr", "4c", 0.2196, 0.25, 0.9514], ["Zn", "4c", 0.1121, 0.25, 0.6248], ["O", "4c", 0.0197, 0.25, 0.4], ["O", "4c", 0.1655, 0.25, 0.7667], ["O", "4c", 0.363, 0.25, 0.5711]], "relaxed_in": "r²SCAN", "starting_structure": "a guess, made by putting other elements into another crystal's structure, and relaxing or resizing it with learned potentials"}, "values": {"host_band_gap_eV": 5.78, "stable_charges": [1, 0], "transition_levels": [{"charges": "+1/0", "above_valence_band_eV": 5.75, "below_conduction_band_eV": 0.03, "kind": "shallow donor"}]}, "ground_state": {"method": "r²SCAN", "program": "our DFT code", "energy_above_hull_meV_per_atom": 6, "magnetic_order": "none"}, "notes_on_the_results": {"notes": ["VASP then ran DD-RSH-CAM on two of the defect's structures and on the perfect cell, with the atoms held. Those are the states that were stable in r²SCAN or might become so, with any other spin that lay lowest in PBEsol but that neither of the two could hold, and the hybrid hasn't tested any other charge. The valence-band top is the perfect cell's highest level, moved by r²SCAN's step from its k-point to the true top, and the gap of 5.8 eV is DD-RSH-CAM's by our DFT code. DD-RSH-CAM's share of exact exchange falls from 100% at short range to 26% at long range, which is the inverse of the crystal's electronic permittivity, and is half way between at 0.3 Å.", "As the Fermi level rises through the gap, the defect's charge goes from +1 to 0. (+1/0) is shallow: no deeper state of its electron was found, and a hydrogen-like model with a calculated band mass of 0.35 free-electron masses binds it by roughly 0.027 eV. No negative state was found to be stable in the gap.", "Counting from the valence-band top, the study from r²SCAN's energies, in HSE06's gap of 4.3 eV, has (+1/0) shallow, about 0.027 eV from the conduction-band bottom by a hydrogen-like model.", "At a charge of +1, it has 7 O at 2.48 to 2.62 Å and 2 Zn at 3.08 Å, where Sr had 7 O at 2.55 to 2.70 Å and 2 Zn at 3.05 Å.", "In DD-RSH-CAM some of the charge is in a band at a charge of 0, so that state is left out.", "Where La has a partly filled d or f shell, its levels are less sure, since its structures and spins come from semilocal functionals, and a hybrid too can misplace such a shell. At a charge of −1 the extra electrons spread widely from each of the search's usual starting structures that settled in PBEsol, whose conduction band lies too low. So four distorted starting structures were relaxed again at a k-point where that band lies 0.74 eV higher. None gave a settled structure with those electrons localised in the gap. A DX centre isn't ruled out.", "These further numbers aren't settled. A state at a charge of 0 isn't counted, since some of the charge is in a band. If it is counted, then by DD-RSH-CAM's own states, at +1 and 0, (+1/0) lies 0.02 eV below the conduction-band bottom. The energy of so spread an electron depends on the cell. At its one k-point, the perfect crystal's lowest empty level lies 0.58 eV above the conduction-band bottom, and the electron gains up to 0.42 eV by exchange with itself.", "A shallow level's depth isn't the hybrid's own, since the model takes its mass and permittivity from the study in r²SCAN. In our tests on nine oxides of Zn, Cd or main-group metals, DD-RSH-CAM's gap was always wider than the measured one, by 0.7 eV on average. So this gap may be too wide, and levels may lie nearer one edge or both than is given."]}, "run_times": {"this_property": ["Our DFT code, r²SCAN DFPT permittivity and Born charges with their ground state (24 atoms, 30 k-points, further k-points of its own for the field's response): 26 s on 16 vCPUs (AMD EPYC).", "Our DFT code, RPA@r²SCAN dielectric matrix at one q-point with its ground state (24 atoms, 4 k-points, 1,461 empty bands, 150 eV screening cutoff): 70 s on 16 vCPUs (AMD EPYC).", "Our DFT code, DD-RSH-CAM single point (24 atoms, 24 k-points): 92 s on 16 vCPUs (AMD EPYC).", "Our DFT code, r²SCAN single point (24 atoms, 30 k-points): 18 s on 4 vCPUs (AMD EPYC).", "Our DFT code, HSE06 single point (24 atoms, 24 k-points): 64 s on 16 vCPUs (AMD EPYC).", "Our DFT code, r²SCAN single point with band energies (24 atoms, 72 k-points, bands at 4 k-points): 26 s on 4 vCPUs (AMD EPYC).", "Our DFT code, r²SCAN DFPT Γ-point phonons, permittivity and Born charges with their ground state (24 atoms, 30 k-points, further k-points of its own for the field's response): 78 s on 16 vCPUs (AMD EPYC).", "pydefect, finite-size charge corrections, 17 runs: 2 to 6 s each on 4 vCPUs (AMD EPYC), summing to 55 s.", "Its runs, timed or not, include those on the perfect crystal, and the semilocal search for the defect's structures."]}}